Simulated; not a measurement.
{"formula": "CuScSnSe3", "space_group": "Pnma", "property": "spin–orbit splittings at the band edges", "method": {"name": "r²SCAN with spin–orbit coupling", "program": "dft", "known_error": "In our tests on 11 semiconductors with no atom heavier than tellurium, r²SCAN's split-off energies were typically 5% under the measured ones (in Carrier and Wei, arXiv:cond-mat/0403409), while its gaps are usually too narrow, and its spin splittings have had only one test against measurement (Sakano et al., arXiv:1205.3005)."}, "notes": ["The bands, and so the gap, were made self-consistent with spin–orbit coupling, with no atom moved.", "The crystal has an inversion, which with time reversal keeps every level twofold, so no band's spins are split.", "Coordinates of k are in the reciprocal axes of the conventional cell.", "The remaining notes are on the crystal's structure and ground state.", "r²SCAN puts Cu's and Ag's filled d levels too high, so such a compound's gap is typically 0.6 to 1.1 eV too narrow, and can close."], "structure": {"cell": {"a": 9.972, "b": 3.947, "c": 14.482}, "sites": [["Cu", "4c", 0.1456, 0.25, 0.1276], ["Sc", "4c", 0.3393, 0.25, 0.4598], ["Sn", "4c", 0.4508, 0.25, 0.8405], ["Se", "4c", 0.225, 0.25, 0.2874], ["Se", "4c", 0.3272, 0.25, 0.0171], ["Se", "4c", 0.4941, 0.25, 0.6128]], "relaxed_in": "r²SCAN", "starting_structure": "a calculated one from the Open Quantum Materials Database"}, "values": {"r²SCAN_gap_without_the_coupling_eV": 1.42, "r²SCAN_gap_with_the_coupling_eV": 1.34, "valence_top_at": "Γ", "conduction_bottom_at": "zone-boundary point k = (0, 0.5, 0.5)", "valence_spin_splitting_meV": 0, "valence_spin_splitting_coefficient_α_eV_Å": 0, "conduction_spin_splitting_meV": 0, "conduction_spin_splitting_coefficient_α_eV_Å": 0}, "ground_state": {"method": "r²SCAN", "program": "dft", "energy_above_hull_meV_per_atom": 24, "magnetic_order": "none"}, "notes_on_the_results": {"notes": ["Without the coupling, neither edge is a threefold level that lies clear of the other bands, so no split-off energy is given."]}, "run_times": {"this_property": ["r²SCAN+SOC single point with band energies (24 atoms, 20 k-points, with a search for the band edges over many further k-points): 43 s on 16 vCPUs (AMD EPYC)."]}}